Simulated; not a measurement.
{"formula": "Ge3Te2Se", "space_group": "P-3m1", "property": "orbital make-up of the electronic states", "method": {"name": "r²SCAN+rVV10, with Löwdin's projections of the states", "program": "our DFT code", "known_error": "In our tests on 61 crystals, our DFT code and VASP agreed within 0.05 eV on a centre and 1 point on a share nine times in ten, but another choice of orbitals often changes a share by 10 to 60% of itself, and typically moves a centre by 0.1 eV, or by 0.3 for an early metal's d and 0.7 for a metal's p."}, "notes": ["Our DFT code projects the states on free atoms' orbitals, made orthogonal by Löwdin's method, and our own script averages over energy, so counts and shares are approximate.", "A shell's centre is the mean energy of the middle 80% of its filled states, over all its element's atoms, and its marks are the means around their 10% and 90% points. Its count includes its share of the bonds, so a formally empty shell has one too.", "Energies are from the valence-band top, and states are counted down to −17 eV. A shell may have gaps between its marks, so its centre is a mean and needn't be a level. Weight in a distant band can pull a mark far out, and the centre too.", "The shares of the highest filled and the lowest empty state are means over any states that are degenerate with them. Those within 0.3 eV can differ, since a flatter band nearby can outweigh that state.", "The rest of the states lies in shells that aren't named, such as most elements' outer s, or in no orbital, as between the atoms.", "These states are calculated without spin–orbit coupling, which would split Se 4p and Te 5p, and could mix or swap the make-up of the band edges.", "The remaining notes are on the crystal's structure and ground state.", "With spin–orbit coupling a gap in r²SCAN+rVV10 is usually too narrow, so it needn't be nearer the real one than the gap without."], "caution": "The crystal's structure or ground state is in some doubt; see the notes after the results.", "structure": {"cell": {"a": 4.118, "c": 10.044}, "sites": [["Ge", "1a", 0, 0, 0], ["Ge", "2d", "1/3", "2/3", 0.3473], ["Te", "2d", "1/3", "2/3", 0.8261], ["Se", "1b", 0, 0, 0.5]], "relaxed_in": "r²SCAN+rVV10", "starting_structure": "a calculated one from the Materials Project"}, "values": {"filled_shells": {"Ge 4s": {"electrons_per_atom": 1.9, "centre_eV": -7.74, "lower_mark_eV": -11.3, "upper_mark_eV": -1.7}, "Ge 4p": {"electrons_per_atom": 2.1, "centre_eV": null, "lower_mark_eV": null, "upper_mark_eV": -1.7}, "Te 5s": {"electrons_per_atom": 1.7, "centre_eV": -11.79, "lower_mark_eV": -13.2, "upper_mark_eV": -6.9}, "Te 5p": {"electrons_per_atom": 4.1, "centre_eV": -3.46, "lower_mark_eV": -7.8, "upper_mark_eV": -1.2}, "Se 4p": {"electrons_per_atom": 4.3, "centre_eV": -3.75, "lower_mark_eV": -7.7, "upper_mark_eV": -1.3}}, "shares_within_0.3_eV_of_the_valence_band_top_percent": {"Te 5p": 36, "Ge 4s": 31, "Se 4p": 14, "Ge 4p": 14, "Te 5s": 1, "the rest": 3}, "shares_within_0.3_eV_of_the_conduction_band_bottom_percent": {"Ge 4p": 89, "Te 5p": 3, "Te 5s": 2, "Se 4p": 1, "Ge 4s": 1, "the rest": 5}, "shares_of_the_highest_filled_state_percent": {"Te 5p": 45, "Ge 4s": 37, "Se 4p": 12, "Ge 4p": 2, "the rest": 3}, "shares_of_the_lowest_empty_state_percent": {"Ge 4p": 97, "the rest": 3}}, "ground_state": {"method": "r²SCAN+rVV10", "program": "our DFT code", "energy_above_hull_meV_per_atom": 64, "magnetic_order": "none"}, "notes_on_the_results": {"notes": ["Part of Ge 4p lies far down, among the s bands, which pull its lower mark down to −11.7 eV, and can pull its centre too, which comes out at −4.49 eV, so neither is given as a value.", "The remaining notes are on the crystal's structure and ground state.", "Another structure of this formula, one from OQMD in space group P3m1, lies 19 meV per atom below the crystal.", "In r²SCAN+rVV10, a gap as narrow as this crystal's is often half the real one, or less."]}, "run_times": {"this_property": ["Our DFT code, r²SCAN+rVV10 single point with density of states (6 atoms, 192 k-points, 1,536-point k-mesh for the density of states): 7 s on 16 vCPUs (AMD EPYC)."]}}